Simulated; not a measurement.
{"formula": "AcUHfO6", "space_group": "P-31c", "property": "magnetic ground state among collinear orders", "method": {"name": "r²SCAN+U (U = 1 eV on uranium)", "program": "dft", "known_error": "On oxides and halides of Ce and uranium we have tested it on only two measured magnets, which are too few to give its error."}, "notes": ["The moments are spins alone, and a site's is that within a sphere whose radius is about 0.4 of its atom's shortest bond.", "The values with spin–orbit coupling rest on a further run, with no atom moved and the spins started along c. All the others leave it out. A small change in an actinide's spin doesn't show that the coupling matters little.", "The moments on uranium are the spins alone, without the orbital moment, which opposes the spin and is usually as large or larger. The real moments on uranium, and their order, may be quite different, or they may vanish.", "In our tests on UO₂, CeO₂ and CeF₃, the gap in r²SCAN+U was about 1 to 3 eV too narrow (against the measured gaps in Chen and Kaltsoyannis, J. Phys. Chem. C 126, 11426, 2022; Lukens et al., Chemical Science, 2023; and Itoh et al., Journal of Luminescence, 2009).", "With spin–orbit coupling a gap in r²SCAN+U is usually too narrow, so it needn't be nearer the real one than the gap without."], "caution": "Some of these results are doubtful; see the notes after them.", "structure": {"cell": {"a": 5.686, "c": 10.419}, "sites": [["Ac", "2b", 0, 0, 0], ["U", "2c", "1/3", "2/3", 0.25], ["Hf", "2d", "2/3", "1/3", 0.25], ["O", "12i", 0.0084, 0.3704, 0.6432]], "relaxed_in": "r²SCAN+U (U = 1 eV on uranium)", "starting_structure": "a calculated one from the Alexandria database"}, "values": {"magnetic_order": "ferromagnetic", "kind_of_order_is_decided_in_this_method": false, "net_moment_μB_per_formula_unit": 1.0, "magnetisation_T": 0.08, "site_moments_μB": {"U": 0.9}, "with_spin_orbit": {"sizes_of_spin_moments_μB": {"U": 0.83}, "net_spin_moment_μB_per_formula_unit": 0.94}, "without_it_on_the_same_k_points": {"sizes_of_spin_moments_μB": {"U": 0.9}, "net_spin_moment_μB_per_formula_unit": 1.0}, "list_of_orders": [{"order": "parallel spins", "energy_meV_per_magnetic_atom": 0}, {"order": "spins opposed in none of the U–U pairs at 5.69 Å and half at 6.16 Å", "energy_meV_per_magnetic_atom": 0.0}, {"order": "spins opposed in none of the U–U pairs at 5.69 Å and all at 6.16 Å", "energy_meV_per_magnetic_atom": 0.1}, {"order": "spins opposed in 2/3 of the U–U pairs at 5.69 Å and 1/3 at 6.16 Å", "energy_meV_per_magnetic_atom": 0.2}]}, "ground_state": {"method": "r²SCAN+U", "program": "dft", "energy_above_hull_meV_per_atom": 60}, "notes_on_the_results": {"notes": ["By their coarse meshes of k-points, the list's energies can be several meV off.", "The lowest orders that were compared lie within 1 meV per magnetic atom of each other, so in this method the crystal would order only below about 10 K, if at all, unless other pairs of spins couple more strongly.", "The magnetic order is undecided, since the lowest states are too close to rank with confidence. One of them has opposed spins and no net moment, and the values are for another.", "This is the lowest state found from seven collinear starts. The list's distances and energies, per U, are from rougher runs with fewer k-points, on the structure relaxed from parallel spins. In the rougher runs, an opposed order at +0.2 meV per U has a gap in r²SCAN+U that is 0.05 eV wider than parallel spins'. The list leaves out further states, from +0.2 up.", "The electrons with a U may settle in several states, and this is the lowest that a search found in this cell."]}}